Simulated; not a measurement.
{"formula": "LaPtGa4", "space_group": "Cmcm", "property": "relaxed structure and formation energy", "method": {"name": "r²SCAN", "program": "dft", "known_error": "On alloys and other crystals with few anions or none in our tests, it missed measured formation enthalpies by 0.05 eV per atom and volumes by 1.5% on average. Its competing phases and elements may have used any of our builds. Put on one zero, their energies agreed within 0.13 meV per atom in nine of ten, but about one magnetic run in fifty ended in another state."}, "notes": ["A learned potential took the relaxation's first steps, and DFT finished it. No distortion of lower symmetry was looked for, except any that an order of spins or orbitals brings, so the crystal may be unstable against one.", "The values with spin–orbit coupling rest on a further run, with no atom moved. All the others leave it out.", "The hull is built from a list of measured and predicted phases of these elements, in the same method. Most of those were relaxed by a learned potential and then loosely by DFT, which in a few left the potential's cell as it was.", "In our tests the cohesive energies of 22 transition metals missed by 0.4 eV per atom on average, and a compound carries its elements' errors in proportion.", "The states at the Fermi level are averaged over about 0.1 eV.", "A label such as Ga1 counts that element's sites, in the structure's order.", "The formation energy is relative to double hcp La, fcc Pt and α-Ga.", "Our list of phases has no other structure of this formula, so none was compared."], "structure": {"cell": {"a": 4.356, "b": 15.932, "c": 6.697}, "sites": [["La", "4c", 0, 0.3815, 0.25], ["Pt", "4c", 0, 0.7199, 0.25], ["Ga", "4a", 0, 0, 0], ["Ga", "4c", 0, 0.5663, 0.25], ["Ga", "8f", 0, 0.1821, 0.0521]], "relaxed_in": "r²SCAN", "before_relaxation": {"source": "a calculated one from the Alexandria database", "space_group": "Cmcm", "cell": {"a": 4.389, "b": 16, "c": 6.749}, "sites": [["La", "4c", 0, 0.3798, 0.25], ["Pt", "4c", 0, 0.72, 0.25], ["Ga", "4a", 0, 0, 0], ["Ga", "4c", 0, 0.5651, 0.25], ["Ga", "8f", 0, 0.1808, 0.0517]]}}, "values": {"formation_energy_eV_per_atom": -0.744, "energy_above_hull_meV_per_atom": 56, "cohesive_energy_eV_per_atom": 4.24, "band_gap_eV": 0.0, "states_at_fermi_level_per_eV_per_atom": 0.28, "unenhanced_sommerfeld_coefficient_mJ_per_K2_per_mol_of_atoms": 0.66, "density_g_per_cm3": 8.76, "volume_Å3_per_atom": 19.37, "magnetic_order": "none", "formation_energy_with_spin_orbit_eV_per_atom": -0.739, "band_gap_with_spin_orbit_eV": 0.0, "states_at_fermi_level_with_spin_orbit_per_eV_per_atom": 0.28, "dimensions_of_bonding": 3, "is_polar": false, "nearest_neighbours_Å": {"Pt–Ga": 2.45, "Ga–Ga": 2.65, "La–Ga": 2.94}, "neighbours": {"La": "13 Ga at 2.94 to 3.45 Å and 2 Pt at 3.37 Å", "Pt": "7 Ga (1 at 2.45, 2 at 2.56 and 4 at 2.62 Å) and 2 La at 3.37 Å", "Ga1": "6 Ga (2 at 2.92 and 4 at 2.94 Å) and 4 La at 3.33 Å", "Ga2": "1 Pt at 2.45 Å, 8 Ga (4 at 2.94 and 4 at 3.15 Å) and 3 La (1 at 2.94 and 2 at 3.45 Å)", "Ga3": "3 Pt (1 at 2.56 and 2 at 2.62 Å), 6 Ga (1 at 2.65, 1 at 2.92 and 4 at 3.15 Å) and 3 La (2 at 3.14 and 1 at 3.44 Å)"}, "lowest_mixture_of_other_formulas": [{"formula": "LaPtGa3", "space_group": "Cmcm", "share_of_atoms": 0.556, "formation_energy_eV_per_atom": -0.922, "structure_is_by_analogy": true}, {"formula": "LaPtGa6", "space_group": "P4/mmm", "share_of_atoms": 0.444, "formation_energy_eV_per_atom": -0.648, "structure_is_by_analogy": true}], "energy_above_that_mixture_meV_per_atom": 56}, "notes_on_the_results": {"notes": ["The relaxed crystal is itself among the listed phases, one from Alexandria.", "No lower state came from starting with parallel spins."]}, "run_times": {"relaxation_and_ground_state": ["The learned potential PET-MAD, first guess at the structure, which DFT may not use (12 atoms): 12 s on 4 vCPUs (AMD EPYC).", "r²SCAN single point, 4 runs (12 atoms): from 12 s (160 k-points, light settings) to 20 s (160 k-points, spin-polarised, light settings) on 4 vCPUs (AMD EPYC), summing to 66 s.", "r²SCAN single point (12 atoms, 384 k-points): 13 s on 16 vCPUs (AMD EPYC).", "r²SCAN relaxation (12 atoms, 162 k-points, 6 steps): 13 s on 16 vCPUs (AMD EPYC).", "r²SCAN single point with band energies (12 atoms, 200 k-points, bands at 190 k-points): 17 s on 16 vCPUs (AMD EPYC).", "r²SCAN single point with density of states (12 atoms, 135 k-points, 1,080-point k-mesh for the density of states): 14 s on 16 vCPUs (AMD EPYC).", "r²SCAN+SOC single point with density of states (12 atoms, 135 k-points, 1,080-point k-mesh for the density of states): 51 s on 16 vCPUs (AMD EPYC).", "Together these used 34 vCPU-minutes."]}}